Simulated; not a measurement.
{"formula": "TlInUCl6", "space_group": "P-31c", "property": "electric field gradients and quadrupole couplings", "method": {"name": "r²SCAN+U (U = 1 eV on uranium)", "program": "dft", "known_error": "In our tests on 74 crystals, none a known magnet or with a U, 83 quadrupole couplings lay typically 10% from the measured ones, but small ones can be far off, and in four salts with nearly degenerate d orbitals Fe's Mössbauer splittings were mostly 1.6 to 3 times too large."}, "notes": ["The gradients are for atoms at rest. Vzz is the tensor's principal value of largest size. A coupling is the size of eQVzz/h, for the isotope's tabulated quadrupole moment Q (Stone, IAEA, INDC(NDS)-0833, 2021).", "Spin–orbit coupling is left out, which can move the gradients at and beside Tl, In and U. In our tests it moved some heavy elements' by next to nothing, and Bi's in Bi₂Se₃ by over half.", "We haven't compared a gradient at Tl with measurement, so the known error doesn't cover it.", "The gradients are those of the magnetic state, whose order, uneven filling of the orbitals or slight distortion can give a site a gradient or an asymmetry that the structure's symmetry forbids. Where it makes a site's atoms differ, the largest is given. An NQR line leaves out the hyperfine field of that order, which would split it.", "The remaining notes are on the crystal's structure and ground state.", "The ground state's moments on uranium are the spins alone, without the orbital moments that spin–orbit coupling brings. The real moments on uranium, and their order, may be quite different, or they may vanish.", "In our tests on UO₂, CeO₂ and CeF₃, the gap in r²SCAN+U was about 1 to 3 eV too narrow (against the measured gaps in Chen and Kaltsoyannis, J. Phys. Chem. C 126, 11426, 2022; Lukens et al., Chemical Science, 2023; and Itoh et al., Journal of Luminescence, 2009).", "With spin–orbit coupling a gap in r²SCAN+U is usually too narrow, so it needn't be nearer the real one than the gap without.", "r²SCAN+U can choose the wrong magnetic order, or give one to a crystal that really has none."], "caution": "Some of these results are doubtful; see the notes after them.", "structure": {"cell": {"a": 7.752, "c": 12.257}, "sites": [["Tl", "2b", 0, 0, 0], ["In", "2c", "1/3", "2/3", 0.25], ["U", "2d", "2/3", "1/3", 0.25], ["Cl", "12i", 0.0511, 0.3886, 0.6274]], "relaxed_in": "r²SCAN+U (U = 1 eV on uranium)", "starting_structure": "a calculated one from the Alexandria database"}, "values": {"sites": {"Tl": {"Vzz_1e21_V_per_m2": 4.25, "asymmetry": 0.0}, "In": {"Vzz_1e21_V_per_m2": 1.96, "asymmetry": 0.0, "isotope": "115In", "quadrupole_coupling_size_MHz": 36.6, "highest_NQR_line_MHz": 6.1}, "U": {"Vzz_1e21_V_per_m2": null}, "Cl": {"Vzz_1e21_V_per_m2": -3.86, "asymmetry": 0.92, "Vzz_axis": "at 81° to its shortest bond (to U)", "isotope": "35Cl", "quadrupole_coupling_size_MHz": 7.62, "highest_NQR_line_MHz": 4.31}}}, "ground_state": {"method": "r²SCAN+U", "program": "dft", "energy_above_hull_meV_per_atom": 76, "magnetic_order": "ferromagnetic", "kind_of_order_is_decided_in_this_method": false}, "notes_on_the_results": {"notes": ["In 10²¹ V/m², Vzz comes out as +13.6 (asymmetry 0.00) at U. That isn't given as a value, since the f shell may be partly filled, and this calculation can't be relied on for which of its orbitals are filled.", "By Löwdin's projections, Cl's p orbital along the axis of Vzz holds 1.85 electrons, and the two across it 1.76 each on average. These counts move charge from anions to cations, so they compare only between sites with like neighbours, and to about 0.03 electron. In our tests an imbalance of under 0.2 electron followed the gradient poorly.", "Where the asymmetry is near 1, Vzz's sign and axis say little.", "The remaining notes are on the crystal's structure and ground state.", "The magnetic order is undecided, since the lowest states are too close to rank with confidence. The spins lie 7.6 Å or more apart and hardly couple, so they would be paramagnetic at all but the lowest temperatures.", "The gap depends on the order: in r²SCAN+U and on the same k-points, another state, with opposed spins and no net moment, has a gap that is 0.13 eV wider.", "The electrons with a U may settle in several states, and this is the lowest that a search found in this cell."]}, "run_times": {"this_property": ["r²SCAN+U single point with electric field gradients (18 atoms, 75 k-points, spin-polarised): 34 s on 16 vCPUs (Intel Xeon).", "r²SCAN+U single point (18 atoms, 75 k-points, spin-polarised): 38 s on 16 vCPUs (Intel Xeon).", "Together these used 19 vCPU-minutes."]}}